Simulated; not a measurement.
{"formula": "LuSi", "space_group": "Cmcm", "property": "relaxed structure and ground state", "method": {"name": "PBEsol", "program": "dft", "in_general": "The crystal is relaxed with density functional theory in a plane-wave PAW code, using PBEsol, a GGA functional, with spin. DFT starts from a learned potential's guess (PET-MAD or PET-OMat) where that lies near the starting structure, and from the starting structure too where the guess goes far. A few collinear magnetic orders are tried wherever a moment survives, and the relaxation keeps the starting symmetry unless such an order lowers it. All this is at 0 K, for perfectly ordered crystals, without zero-point energy, spin–orbit coupling, a Hubbard U or long-range dispersion forces."}, "structure": {"cell": {"a": 4.096, "b": 10.155, "c": 3.722}, "sites": [["Lu", "4c", 0, 0.1404, 0.25], ["Si", "4c", 0, 0.4208, 0.25]], "relaxed_in": "PBEsol", "starting_structure": "a calculated one from the Materials Project", "before_relaxation": {"space_group": "Cmcm", "cell": {"a": 4.155, "b": 10.261, "c": 3.744}, "sites": [["Lu", "4c", 0, 0.1407, 0.25], ["Si", "4c", 0, 0.4216, 0.25]]}}, "values": {"volume_Å3_per_atom": 19.35, "density_g_per_cm3": 8.71, "formation_energy_eV_per_atom": -0.866, "band_gap_eV": 0.0, "magnetic_order": "none"}, "notes_on_the_results": {"notes": ["Relaxed LuSi: space group Cmcm, 4 atoms in the primitive cell, 19.35 Å³ per atom, 8.71 g/cm³", "Neighbours: Lu has 7 Si (4 at 2.84, 1 at 2.85 and 2 at 3.03 Å) and 6 Lu (2 at 3.41 and 4 at 3.55 Å). Si has 2 Si at 2.46 Å (98° apart) and 7 Lu (4 at 2.84, 1 at 2.85 and 2 at 3.03 Å).", "Formation energy: −0.866 eV per atom, from hcp Lu (space group P6_3/mmc) and Si (space group Fd-3m).", "Magnetism: no moments. No lower state came from starting with parallel spins.", "Band gap (PBEsol): none, so it is a metal. The density of states at the Fermi level, averaged over about 0.1 eV, is 0.45 per eV per atom."]}, "run_times": {"this_calculation": ["PBEsol single point, 4 runs (4 atoms): from 3 s (120 k-points, spin-polarised) to 7 s (400 k-points, spin-polarised, light settings) on 4 vCPUs, summing to 20 s.", "PBEsol relaxation (4 atoms, 480 k-points, 5 steps): 6 s on 4 vCPUs (AMD EPYC).", "PBEsol relaxation (4 atoms, 2,646 k-points, 4 steps): 16 s on 16 vCPUs (Intel Xeon).", "PBEsol single point with band energies (4 atoms, 576 k-points, bands at 424 k-points): 9 s on 4 vCPUs (AMD EPYC).", "Together these used 6.6 vCPU-minutes."]}}